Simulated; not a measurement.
{"formula": "LiUVO6", "space_group": "P-1", "property": "refractive index and optical absorption", "method": {"name": "r²SCAN by independent particles, moved to HSE06's gap, without excitons, local fields, phonons or spin–orbit coupling", "program": "dft", "known_error": "In our tests on 54 crystals with direct gaps over 1.2 eV, it missed the refractive index measured below the gap by 3% on average, while Abbe numbers were about a quarter too high, and absorption near the edge was often only half the measured."}, "notes": ["The onsets share the error of HSE06's gap.", "Coordinates of k are in the reciprocal axes of the conventional cell.", "The remaining notes are on the crystal's structure and ground state.", "Where empty 5f levels set the gap, that in r²SCAN can be far narrower than a hybrid functional's, and we haven't tested it against measurement.", "With spin–orbit coupling a gap in r²SCAN is usually too narrow, so it needn't be nearer the real one than the gap without."], "caution": "Some of these results are doubtful; see the notes after them.", "values": {"refractive_index_at_long_wavelengths": 1.88, "electronic_permittivity": 3.54, "refractive_index_at_589_nm": 1.93, "refractive_index_at_589_nm_by_polarisation": {"at 39° from b": 1.9, "at 47° from a": 1.93, "at 39° from c": 1.97}, "birefringence_at_long_wavelengths": 0.063, "birefringence_at_589_nm": 0.066, "abbe_number": 25, "onset_of_direct_absorption_at_1_per_μm_eV": 4.46, "onset_above_band_gap_eV": 0.33, "onset_of_direct_absorption_at_10_per_μm_eV": 4.67, "direct_absorption_at_589_nm_per_μm": 0, "efficiency_of_an_ideal_solar_cell_0.5_μm_thick_by_direct_absorption_percent": 0.0}, "structure": {"cell": {"a": 5.57, "b": 5.497, "c": 9.633, "alpha": 86.75, "beta": 79.38, "gamma": 84.64}, "sites": [["Li", "2i", 0.093, 0.5057, 0.2419], ["U", "1a", 0, 0, 0], ["U", "1h", 0.5, 0.5, 0.5], ["V", "2i", 0.3767, -0.0004, 0.2604], ["O", "2i", 0.1116, 0.7017, 0.064], ["O", "2i", 0.1501, 0.1537, 0.1803], ["O", "2i", 0.2127, 0.4791, 0.6215], ["O", "2i", 0.3019, 0.7187, 0.3376], ["O", "2i", 0.3606, 0.039, 0.8594], ["O", "2i", 0.4218, 0.1794, 0.388]], "relaxed_in": "r²SCAN", "starting_structure": "a guess, made by putting other elements into another crystal's structure, and relaxing or resizing it with learned potentials"}, "ground_state": {"method": "r²SCAN", "program": "dft", "energy_above_hull_meV_per_atom": 0, "magnetic_order": "none"}, "notes_on_the_results": {"notes": ["Every transition is moved up by 1.70 eV, which makes the least direct gap 4.27 eV, as in HSE06. The band gap in HSE06 is 4.13 eV, and without phonons nothing is absorbed between the two.", "The transition across r²SCAN's least direct gap, at the zone-boundary point k = (0.5, 0.5, 0), is forbidden or nearly so: its Kane energy 2|p|²/m is under 0.01 eV. No transition at that point up to 3.0 eV higher has a mean Kane energy of 1 eV.", "Some polarisation reaches 1 per μm at 4.43 eV, and at 4.53 eV all of them do, a spread of 0.10 eV. The first polarisation lies at 27° from c and the last at 20° from b, 86° apart.", "Up to 11 eV, the mean ε₂, smoothed by 0.1 eV, has peaks of 3.1 at 5.0 eV, 3.2 at 6.2 eV, 4.5 at 8.5 eV and 3.5 at 10.0 eV.", "With an empty 5f shell, the real absorption can begin far under HSE06's gap. UO₃'s begins about 1 eV under it (Wei et al., Chem. Sci. 16, 6744, 2025), and uranyl salts absorb from 2.5 eV (Skrodzki et al., Sci. Rep. 8, 11629, 2018), though our HSE06 gives UO₂F₂ a gap of 5.0 eV. If p, d or f levels of uranium form a band edge, spin–orbit coupling mixes them, which can brighten a weak or forbidden transition, though not one that parity forbids, and can shrink the spread between polarisations. r²SCAN misplaces the f levels of uranium, so the transitions from or to them are unreliable.", "Spin–orbit coupling, which is left out, narrows the least direct gap by 0.28 eV, and may move the onsets by as much.", "A uranyl group also absorbs light from about 2.5 eV (Skrodzki et al., 2018, Sci. Rep. 8, 11629), by an excitation within the group, which a band gap leaves out."]}, "run_times": {"this_property": ["HSE06 single point with band energies (18 atoms, 36 k-points, bands at 4 k-points): 3.4 min on 16 vCPUs (Intel Xeon).", "r²SCAN single point with independent-particle optics (18 atoms, 60 k-points, 30-point k-mesh for the optics, 160 bands, k·p interpolation between the k-points): 30 s on 16 vCPUs (Intel Xeon).", "r²SCAN single point with independent-particle optics (18 atoms, 60 k-points, 1 k-point for the optics, 64 empty bands): 17 s on 16 vCPUs (Intel Xeon).", "Together these used 67 vCPU-minutes."]}}